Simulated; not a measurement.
{"step": "Ru(cod)(CO)3* → Ru(cyclo[CCH2CH2CHCHCH2CH2CH])(CO)3* + H*", "covered_by": "H*, 16 in the cell, or 10.1 a nm²", "abbreviations": {"cod": "1,5-cyclooctadiene, C8H12"}, "face": "Ru(0001)", "about": "Part of a network of reactions for the thermal atomic layer deposition of Ru on itself. The slab was cut from the crystal at rev-vdW-DF2's lattice (a = 2.711, c = 4.276 Å), and is 6.4 Å thick, with its lowest 50% of atoms held. In rev-vdW-DF2's tests of this slab with Cl, CO and an adatom, a finer k-mesh than the energies' moved an energy of adsorption by up to 0.01 eV (0.5%), a wider cell (where the site was the same) by 0.01 eV (0.6%), and more held layers by 0.07 eV (3.3%), where the percentages are of those energies' mean size.", "method": "Plane-wave PAW DFT in our DFT code. rev-vdW-DF2 made the structures and vibrations, from starts that learned potentials proposed, and r²SCAN+rVV10, optB88-vdW and RPBE are single points on those structures. optB88-vdW is close kin to rev-vdW-DF2, so their agreement shows little. RPBE has no dispersion, so it binds large fragments too weakly, to the slab and to each other. A star marks what is adsorbed. Energies are electronic, with no zero-point energy unless they say so. PET-MAD ran with D3 dispersion. The slab is Ru100, with its lowest 50 atoms held, in a cell of 1.59 nm² by 25 Å, with a dipole correction. Its k-mesh is 2×2 shifted for structures and 3×3 shifted for energies, which are extrapolated from a Gaussian smearing of 0.2 eV. Each energy had a search for lower electronic states. rev-vdW-DF2's also tested for a magnet, and the other methods have spin only where it found one. In a bond or a structure the slab's atoms are marked (s) and the layer's (l), and z is from the slab's highest atom under the layer alone. Atoms count as bonded within 1.22 times the sum of their covalent radii plus 0.1 Å, and hollows of different stacking aren't told apart. Wavenumbers are with the slab held still, so by the reduced mass the stretch of a bond to one of its atoms is too low, by up to about half where that atom is much the lighter. The layer is held still too, so the stretch of a heavy atom's bond to one of its light atoms can be several times too low. The layer's copies are spectators, and whatever the equation names is added to them. Every structure has that same count, which stay whole on the slab but are arranged anew, and its energy is taken against the layer alone, as its own search arranged it, which needn't be the lowest way. What is added can squeeze the spectators into the rest of a small cell, which can cost more than on a wide face at this coverage. Only a metal atom that is added, bare or in a complex, may bond to spectators, and not if one of its ligands is their like. Any other bond to one counts as another species, and so as another step. Whether such a layer would form, or last at a process's temperature, isn't tested here. Each reactant and product is at its lowest found, in a cell of its own with the whole layer. But Ru(cod)(CO)3* was sought by landing the free molecule, so a lower form may lie behind a barrier. A path may pass through such a form, and the values still count from the given one.", "the_layer_alone_in_rev-vdW-DF2": {"copies_by_their_bonds": {"H to 3 Ru": 16}}, "search": "The learned potential PET-MAD began 18 scans and 40 guesses with the bonds half made, tried tops in 64 further arrangements of the spectators, and refined the lowest. Another search began from a low pose of Ru(cod)(CO)3* that DFT had relaxed, and DFT also tried pulling that apart. DFT tried only the lowest few paths, and a lower one may exist. Moves between sites, of the spectators too, are taken to be faster than the step.", "known_errors": ["Against 15 barriers of small molecules on Ru, Rh, Ir and NiAl, derived from measurements (three are those of functionals that match molecular beams, one of them RPBE), the mean absolute error was 0.41 eV (46% of the mean size) in rev-vdW-DF2, 0.50 (55%) in r²SCAN+rVV10, 0.35 (39%) in optB88-vdW and 0.16 (18%) in RPBE. On average rev-vdW-DF2 put the 7 from the gas 0.56 eV (77%) too low, the 5 splittings on the surface 0.29 eV (31%) too low and the 3 recombinations 0.28 eV (22%) too high. In rev-vdW-DF2, 29 differences between them of over 0.2 eV (0.87 on average) were 58% off, and 86% had the right sign. So rev-vdW-DF2 missed our pass mark (0.2 eV and 25%, with differences under 50% off and 85% right in sign). RPBE met it. Trends between faces are barely tested. No measured case had a halogen, a precursor or a large ligand, or was on Mo or a silicide.", "In all 26 whole reactions that were checked against tabulated enthalpies (of metal halides, carbonyls and RuO₄), all four methods put the way from the gaseous precursor to the film too far uphill, by a mean 1.6 to 1.9 eV a molecule (47% to 57% of the mean size). Their spread doesn't show this error, and how it's shared among the steps is unknown.", "That check is of clean faces. Among spectators only two values were checked, water's binding among O on Ru and CO's barrier to burning among O on Rh (with 0.44 of a layer, against the measured 0.5), and the mean absolute error was 0.18 eV (20% of the mean size) in rev-vdW-DF2, 0.33 (37%) in r²SCAN+rVV10, 0.18 (21%) in optB88-vdW and 0.27 (30%) in RPBE. These are too few for a pass.", "A lower arrangement may exist. A fragment that is no step's reactant has seldom had such a start.", "Of 161 random states and tops on covered faces, a search twice as long from another seed found one lower by over 0.1 eV for 29 (18%), by 1.12 eV at most, and only a higher one for 25. It found one for 1 of the 2 that had none.", "In 14 random cases with no spin in the narrower cells, VASP's r²SCAN+rVV10 gave the saddles' heights over their two ends within 0.008 eV of this program's on average (1.0% of their mean size), and 0.04 eV at worst."], "outcome": "On the lowest proposed path DFT couldn't converge this step's saddle, so the barrier is only an estimate, which may be too high or too low. The top is no stationary point: DFT relaxed it with its reacting coordinates held where PET-MAD's path was highest, and with springs on any other bond within the adsorbate that was about to part. ", "top_above_the_reactants_eV": {"clean": {"rev-vdW-DF2": 0.36, "r²SCAN+rVV10": 0.35, "optB88-vdW": 0.51, "RPBE": 0.68}}, "top_above_the_free_molecule_eV": {"clean": {"rev-vdW-DF2": -3.75, "r²SCAN+rVV10": -4.44, "optB88-vdW": -3.43, "RPBE": -0.66}}, "entrance": "PET-MAD pressed the molecule through the layer onto the slab and lifted it off in several ways, and DFT relaxed only the highest point of the lowest one or two, with the height of its centre held and springs that keep its bonds from stretching far, which can raise it. A point whose layer then moved by over 0.8 Å is passed over, so the easiest way in may be lower. It lay 2.8 Å from the slab, and at -0.65 eV against the free molecule in rev-vdW-DF2. So no clear barrier over the gas was seen, but the potential may hide one further in.", "in_rev-vdW-DF2": {"apart": {"Ru(cod)(CO)3*": "Ru to 3 Ru; C to 3 Ru (×3); O to 1 Ru (×2)", "H*": "H to 3 Ru"}, "at_the_top": {"bonds_to_the_slab_Å": {"Ru1–Ru(s)": [2.72, 2.84, 2.86], "C12–Ru(s)": [2.23], "H13–Ru(s)": [1.79, 1.89], "C22–Ru(s)": [2.06, 2.07, 2.08], "C24–Ru(s)": [2.03, 2.27], "O25–Ru(s)": [2.24], "C26–Ru(s)": [1.91]}, "own_bonds_Å": {"Ru1–C2": 2.19, "Ru1–C4": 2.17, "C2–C4": 1.42, "C4–C6": 1.53, "C6–C9": 1.55, "Ru1–C12": 2.1, "C9–C12": 1.52, "Ru1–C14": 2.19, "C12–C14": 1.42, "C14–C16": 1.52, "C2–C19": 1.51, "C16–C19": 1.53, "Ru1–O23": 2.25, "C22–O23": 1.25, "Ru1–C24": 1.99, "C24–O25": 1.24, "Ru1–C26": 2.41, "C26–O27": 1.18}, "bader_charge_e": -1.09, "bader_charges_e": {"Ru1": 0.72, "C2": -0.11, "C4": -0.09, "C6": 0.05, "C9": 0.05, "C12": -0.25, "C14": -0.1, "C16": 0.05, "C19": 0.06, "C22": 0.41, "O23": -1.08, "C24": 0.54, "O25": -1.08, "C26": 0.74, "O27": -1.1}, "work_function_eV": {"the_layer_alone": 5.28, "with_it": 4.6}, "wavenumbers_cm-1": "588i 57 75 81 97 115 136 155 163 179 193 203 217 234 262 274 294 308 327 339 358 380 384 390 408 420 431 441 449 484 529 536 581 662 681 739 780 795 806 850 859 869 890 969 975 981 994 1049 1070 1143 1165 1177 1205 1217 1243 1257 1277 1297 1305 1320 1350 1388 1392 1423 1425 1433 1445 1459 1493 1814 2870 2903 2916 2944 2956 2958 2984 2997 3006 3034 3053", "to_the_nearest_spectators_Å": ["H15–H(l) 2.31", "H15–H(l) 2.33", "H13–H(l) 2.70"], "structure_Å": "Ru1 0.00 0.00 2.40; C2 0.27 -0.07 4.57; H3 1.13 0.57 4.79; C4 -0.94 0.60 4.26; H5 -0.91 1.69 4.30; C6 -2.33 -0.01 4.43; H7 -3.05 0.80 4.61; H8 -2.35 -0.64 5.34; C9 -2.83 -0.83 3.21; H10 -3.40 -1.71 3.52; H11 -3.51 -0.21 2.61; C12 -1.66 -1.28 2.34; H13 -2.53 -1.93 1.19; C14 -0.61 -2.04 2.89; H15 -0.05 -2.70 2.21; C16 -0.53 -2.46 4.35; H17 -1.54 -2.51 4.78; H18 -0.12 -3.47 4.41; C19 0.36 -1.48 5.13; H20 0.10 -1.47 6.20; H21 1.41 -1.81 5.06; C22 1.36 2.12 1.36; O23 1.34 1.80 2.57; C24 -1.33 1.29 1.65; O25 -2.35 1.82 2.08; C26 2.02 -1.20 1.88; O27 2.63 -1.43 2.87; Ru(s) -1.41 -1.00 0.14; Ru(s) 1.36 -1.02 0.10; Ru(s) -0.07 1.38 0.05; Ru(s) -2.77 -3.35 -0.03; Ru(s) 2.70 1.36 -0.03; Ru(s) 1.32 3.70 0.04; Ru(s) -2.80 1.41 -0.07; H(l) 1.34 -4.12 1.02; H(l) -1.43 -4.13 1.01; H(l) -4.12 -4.11 1.04"}}, "notes_on_the_results": {"doubts": ["Ru(cod)(CO)3* has a ligand that touches its Ru only by another atom than the usual C, which is 2.71 Å away.", "Ru(cod)(CO)3* on the clean face has a ligand that touches its Ru only by another atom than the usual C, which is 2.65 Å away.", "Ru(cod)(CO)3* on the clean face has a ligand that touches its Ru only by another atom than the usual C, which is 2.76 Å away."]}, "run_times": ["a search for a fragment's layers with the learned potential PET-MAD (138 atoms): 2,236 s on 16 vCPUs (AMD EPYC).", "anneals by molecular dynamics, and relaxations with a learned potential, and not DFT (116 atoms): 110 s on one shared H100.", "relaxations with a learned potential, and not DFT (116 atoms): 1 s on one shared H100.", "rev-vdW-DF2 relaxation of a slab in our DFT code, 5 runs (116 atoms): 65 to 108 s each on 16 vCPUs (AMD EPYC).", "rev-vdW-DF2 single point on a slab in our DFT code, with a search for lower electronic states, 3 runs (116 atoms): 39 to 776 s each on 16 vCPUs (AMD EPYC).", "a search for a fragment's poses with the learned potential PET-MAD (127 atoms): 1,693 s on 16 vCPUs (Intel Xeon).", "a search for a step's saddles with the learned potential PET-MAD, 3 runs (127 to 143 atoms): 1,979 to 2,817 s each on 16 vCPUs (AMD EPYC, Intel Xeon).", "a search for a fragment's poses among spectators with the learned potential PET-MAD (143 atoms): 2,205 s on 16 vCPUs (Intel Xeon).", "rev-vdW-DF2 search for a saddle and its ends in our DFT code, with the learned potential PET-MAD choosing the steps, 3 runs (143 atoms): 2,846 to 19,507 s each on 16 vCPUs (AMD EPYC, Intel Xeon).", "r²SCAN+rVV10 single point on a slab in our DFT code, with a search for lower electronic states, 2 runs (116 to 143 atoms): 354 to 365 s each on 16 vCPUs (AMD EPYC).", "optB88-vdW single point on a slab in our DFT code, with a search for lower electronic states, 2 runs (116 to 143 atoms): 90 to 143 s each on 16 vCPUs (AMD EPYC).", "RPBE single point on a slab in our DFT code, with a search for lower electronic states, 2 runs (116 to 143 atoms): 61 to 101 s each on 16 vCPUs (AMD EPYC).", "a run of our DFT code that needed more memory (143 atoms): 811 s on 16 vCPUs (AMD EPYC).", "rev-vdW-DF2 single point on a slab in our DFT code, with a search for lower electronic states (143 atoms): 454 s on 32 vCPUs (AMD EPYC).", "rev-vdW-DF2 force constants of an adsorbate by finite differences in our DFT code, 5 runs (143 atoms): 883 to 3,861 s each on 16 vCPUs (AMD EPYC, Intel Xeon)."]}